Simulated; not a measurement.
{"formula": "CsLiPbSe2", "space_group": "C2/m", "property": "Bader charges", "method": {"name": "r²SCAN+rVV10, with Bader's analysis of the density", "program": "our DFT code", "known_error": "In our tests on over 100 crystals, our DFT code's and VASP's mean charges of an element differed by 0.01 e in the median, and by about 0.3 e at most, in perchlorates, where our DFT code's match a calculation with all the electrons."}, "notes": ["Sites are numbered by element in the order of the structure's list, and are given only where an element's atoms differ by 0.05 e or more.", "A Bader charge is not an oxidation state: in a salt it's usually smaller, and in an alloy it also counts how the atoms share the space.", "Our own script averages the atoms' charges, and gives any maximum of the density on a bond between two like atoms of a non-metal or metalloid to those atoms.", "The values leave out spin–orbit coupling.", "The remaining notes are on the crystal's structure and ground state.", "Without spin–orbit coupling, the gap in r²SCAN+rVV10 of a compound of Pb, Bi or Po can be far wider than the real one, as it is in PbTe and Bi₂Te₃.", "With spin–orbit coupling a gap in r²SCAN+rVV10 is usually too narrow, so it needn't be nearer the real one than the gap without."], "caution": "The crystal's structure or ground state is in some doubt; see the notes after the results.", "values": {"mean_charges_e": {"Cs": 0.78, "Li": 0.88, "Pb": 0.77, "Se": -1.21}, "charges_of_unlike_sites_e": {"Se1": -1.14, "Se2": -1.28}, "mean_basin_volumes_Å3": {"Cs": 40.1, "Li": 3.7, "Pb": 33.7, "Se": 42.5}}, "structure": {"cell": {"a": 15.269, "b": 4.474, "c": 9.86, "beta": 90.69}, "sites": [["Cs", "4i", 0.1616, 0, 0.1815], ["Li", "4i", 0.1937, 0, 0.5654], ["Pb", "4i", 0.4468, 0, 0.2874], ["Se", "4i", 0.1515, 0, 0.8194], ["Se", "4i", 0.3624, 0, 0.5313]], "relaxed_in": "r²SCAN+rVV10", "starting_structure": "a calculated one from the Alexandria database"}, "ground_state": {"method": "r²SCAN+rVV10", "program": "our DFT code", "energy_above_hull_meV_per_atom": 28, "magnetic_order": "none"}, "notes_on_the_results": {"notes": ["The basins leave out 3% of the cell, where the density is under 0.001 electrons per bohr³.", "The remaining notes are on the crystal's structure and ground state.", "The crystal's strongest bonds, judged by their lengths, formed layers before its relaxation, and now form a three-dimensional network."]}, "run_times": {"this_property": ["Our DFT code, r²SCAN+rVV10 single point with Bader charges (10 atoms, 108 k-points): 54 s on 4 vCPUs (Intel Xeon)."]}}